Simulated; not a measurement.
{"formula": "RbCeNiS3", "space_group": "Cmcm", "property": "effective masses", "method": {"name": "r²SCAN+rVV10 without spin–orbit coupling or phonons, as the bare bands' conductivity masses, averaged over each edge's carriers at 300 K", "program": "The DFT code and BoltzTraP2 26.3.1"}, "notes": ["A carrier's mass is the harmonic mean over directions.", "The distance to the next band is the least at one k-point, among the states within 0.1 eV of the edge.", "The moments are held in their order, which a real crystal may have lost at 300 K. Another order, even of nearly the same energy, can halve or double a heavy mass.", "Values are capped at 50 mₑ. A heavier mass is only rough, and the interpolation's noise can make it far too light.", "The remaining notes are on the crystal's structure and ground state.", "r²SCAN leaves the 4f electron of trivalent Ce at the Fermi level, which can make an insulator a metal. A partly filled 4f shell has several states in r²SCAN, and a calculation can end in one that is up to 0.1 eV per atom above the lowest.", "r²SCAN's large moments can open a gap in a chalcogenide or pnictide of Fe, Co or Ni that is really a metal, as FeSe is, though a real gap may also be over twice as wide.", "r²SCAN+rVV10 can choose the wrong magnetic order, or give one to a crystal that really has none."], "caution": "Some of these results are doubtful; see the notes after them.", "structure": {"cell": {"a": 4.025, "b": 13.964, "c": 10.541}, "sites": [["Rb", "4c", 0, 0.2612, 0.25], ["Ce", "4a", 0, 0, 0], ["Ni", "4c", 0, 0.536, 0.25], ["S", "4c", 0, 0.9528, 0.25], ["S", "8f", 0, 0.3774, 0.5673]], "relaxed_in": "r²SCAN+rVV10", "starting_structure": "a calculated one from the Alexandria database"}, "values": {"electron_mass_mₑ": 9.5, "electron_masses_by_direction_mₑ": {"along c": 5.6, "along a": 8.7, "along b": 44}, "electron_density_of_states_mass_mₑ": 7.8, "effective_density_of_conduction_states_at_300_K_per_cm3": 5.5e+20, "distance_to_the_next_conduction_band_of_its_spin_eV": 0.0, "hole_mass_mₑ": 8.0, "hole_masses_by_direction_mₑ": {"along a": 3.5, "along c": 11, "along b": "over 50"}, "hole_density_of_states_mass_mₑ": 10, "effective_density_of_valence_states_at_300_K_per_cm3": 8.4e+20, "distance_to_the_next_valence_band_of_its_spin_eV": 0.0}, "ground_state": {"method": "r²SCAN+rVV10", "program": "dft", "energy_above_hull_meV_per_atom": 28, "magnetic_order": "antiferromagnetic", "kind_of_order_is_decided_in_this_method": false}, "notes_on_the_results": {"notes": ["Holes: 3.53 mₑ along a, 11.4 along c and 210 along b, with a harmonic mean of 7.98. Their density-of-states mass, with all bands and valleys, is 10.4 mₑ. At the edge's own wavevector, the next band of its spin lies 0.05 eV lower. Among the states within 0.1 eV of the edge, that vertical distance falls to zero.", "The gap of these bands, 0.48 eV, is well under HSE06's, 1.56, but HSE06 can overstate the gaps of such compounds, so either may be the nearer.", "The real crystal may be a metal, without these band edges.", "The conduction band may be cerium's 4f, which r²SCAN misplaces.", "The magnetic cell is twice as large as the crystal's primitive cell. That folds the bands, so the next band can be the same one, brought from another wavevector.", "The remaining notes are on the crystal's structure and ground state.", "The magnetic order is undecided, since the lowest states are too close to rank with confidence.", "The gap depends on the order: in r²SCAN+rVV10 and on the same k-points, another state, with a net moment of 1.0 μB per formula unit, has a gap that is 0.28 eV narrower.", "Its Ce comes out tetravalent, with no moment, which is doubtful in a compound without N, O, F or Cl: in our tests Ce was trivalent in all 30 such compounds that had a gap and a measured structure, though most of their formulas ask for that. So the real crystal, if it exists, may have moments on Ce, and then a narrower gap or none, whatever the method's usual error."], "on_the_method": {"known_error": "We have no test on magnets or on bands as narrow as its electrons' and holes', whose masses depend strongly on the functional, and whose real carriers often hop as small polarons."}}, "run_times": {"this_property": ["r²SCAN+rVV10 single point with band energies, 7 runs (24 atoms, 72 k-points, spin-polarised): from 40 s (bands at 32 k-points) to 3.2 min (bands at 160 k-points) on 16 vCPUs, summing to 13 min.", "BoltzTraP2, band interpolation and Boltzmann transport (24 atoms, 52 bands, 461 irreducible k-points): 9 s on 4 vCPUs (AMD EPYC).", "Together these used 3.5 vCPU-hours."]}}